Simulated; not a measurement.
{"formula": "YbAg2", "space_group": "Imma", "property": "relaxed structure and formation energy", "method": {"name": "r²SCAN", "program": "dft", "known_error": "On alloys and other crystals with few anions or none in our tests, it missed measured formation enthalpies by 0.05 eV per atom and volumes by 1.5% on average."}, "notes": ["A learned potential took the relaxation's first steps, and DFT finished it. No distortion of lower symmetry was looked for, except any that an order of spins or orbitals brings, so the crystal may be unstable against one.", "The values with spin–orbit coupling rest on a further run, with no atom moved. All the others leave it out.", "The hull is built from a list of measured and predicted phases of these elements, in the same method. Most of those were relaxed by a learned potential and then loosely by DFT, which in a few left the potential's cell as it was.", "In our tests the cohesive energies of 22 transition metals missed by 0.4 eV per atom on average, and a compound carries its elements' errors in proportion.", "The states at the Fermi level are averaged over about 0.1 eV.", "The formation energy is relative to fcc Yb and fcc Ag.", "r²SCAN binds trivalent Yb too weakly, by about 0.6 eV for each Yb atom beyond its usual error, and divalent YbCl₂ by 0.4, in our tests against measurement. It also puts Yb's filled 4f levels too high, which narrows the gap of a compound of divalent Yb or closes it."], "caution": "Some of these results are doubtful; see the notes after them.", "values": {"formation_energy_eV_per_atom": -0.304, "energy_above_hull_meV_per_atom": 0, "cohesive_energy_eV_per_atom": 2.89, "band_gap_eV": 0.0, "states_at_fermi_level_per_eV_per_atom": 0.57, "unenhanced_sommerfeld_coefficient_mJ_per_K2_per_mol_of_atoms": 1.35, "density_g_per_cm3": 9.67, "volume_Å3_per_atom": 22.26, "magnetic_order": "none", "formation_energy_with_spin_orbit_eV_per_atom": -0.306, "band_gap_with_spin_orbit_eV": 0.0, "states_at_fermi_level_with_spin_orbit_per_eV_per_atom": 1.26, "dimensions_of_bonding": 3, "is_polar": false, "nearest_neighbours_Å": {"Ag–Ag": 2.72, "Yb–Ag": 3.18}, "neighbours": {"Yb": "12 Ag at 3.18 to 3.42 Å and 2 Yb at 3.61 Å", "Ag": "4 Ag (3 at 2.72 and 1 at 2.89 Å) and 6 Yb at 3.18 to 3.42 Å"}, "lowest_mixture_of_other_formulas": [{"formula": "Yb2Ag7", "space_group": "Cmcm", "share_of_atoms": 0.6, "formation_energy_eV_per_atom": -0.233, "structure_is_from": "the Materials Project"}, {"formula": "YbAg", "space_group": "Pm-3m", "share_of_atoms": 0.4, "formation_energy_eV_per_atom": -0.342, "structure_is_from": "the Materials Project"}], "energy_above_that_mixture_meV_per_atom": -28}, "measured": ["The measured melting point is 934 K (assessed by the Alloy Phase Diagram Program).", "Measured: volume 22.93 Å³/atom (diffraction)."], "structure": {"cell": {"a": 4.641, "b": 7.084, "c": 8.127}, "sites": [["Yb", "4e", 0, 0.25, 0.0441], ["Ag", "8h", 0, 0.0463, 0.6625]], "relaxed_in": "r²SCAN", "before_relaxation": {"source": "a calculated one from the Materials Project", "space_group": "Imma", "cell": {"a": 4.704, "b": 7.196, "c": 8.204}, "sites": [["Yb", "4e", 0, 0.25, 0.043], ["Ag", "8h", 0, 0.0473, 0.6625]]}}, "notes_on_the_results": {"notes": ["Only estimates put some other structures of this formula higher, so one may still be lower. They rest partly on a stored DFT result in the DFT code's r²SCAN+D4, shifted by a fit to the scale of the DFT code's r²SCAN, and partly on a structure that a learned potential relaxed, and DFT didn't. The nearest are in space groups P6_3/mmc and I4/mmm, and are estimated to lie about 35 and 40 meV per atom higher.", "The relaxed crystal is itself among the listed phases, one from the Materials Project, and the Materials Project or the COD lists a sample in its space group.", "No lower state came from starting with parallel or opposed spins.", "Spin–orbit coupling's change in the states at the Fermi level is so large that it may come from a sharp peak in the density of states, and is then unreliable."]}, "run_times": {"relaxation_and_ground_state": ["r²SCAN single point, 10 runs: from 11 s (6 atoms, 288 k-points, light settings) to 1.7 min (6 atoms, 288 k-points, spin-polarised, light settings) on 4 vCPUs (AMD EPYC), summing to 8.5 min.", "r²SCAN single point, 2 runs (12 atoms, 144 k-points, spin-polarised, light settings): 29 to 55 s each on 16 vCPUs (AMD EPYC).", "r²SCAN relaxation (6 atoms, 288 k-points, 7 steps): 1.7 min on 4 vCPUs (AMD EPYC).", "r²SCAN relaxation (6 atoms, 648 k-points, 4 steps): 18 s on 16 vCPUs (AMD EPYC).", "r²SCAN single point with band energies (6 atoms, 360 k-points, bands at 249 k-points): 11 s on 16 vCPUs (AMD EPYC).", "r²SCAN single point with density of states (6 atoms, 144 k-points, 1,152-point k-mesh for the density of states): 22 s on 4 vCPUs (AMD EPYC).", "r²SCAN+SOC single point with density of states (6 atoms, 144 k-points, 1,152-point k-mesh for the density of states): 62 s on 16 vCPUs (AMD EPYC).", "Together these used 89 vCPU-minutes."]}}